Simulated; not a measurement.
{"formula": "Gd2MgCoO6", "space_group": "R-3", "property": "relaxed structure and formation energy", "method": {"name": "r²SCAN+U (U = 2.3 eV on Co)", "program": "dft", "known_error": "On oxides and halides with a U in our tests, it missed measured formation enthalpies by 0.03 eV per atom and volumes by 1% on average. Its competing phases and elements may have used any of our builds. Put on one zero, their energies agreed within 0.13 meV per atom in nine of ten, but about one magnetic run in fifty ended in another state."}, "notes": ["A learned potential took the relaxation's first steps, and DFT finished it. No distortion of lower symmetry was looked for, except any that an order of spins or orbitals brings, so the crystal may be unstable against one.", "The hull is built from a list of measured and predicted phases of these elements, in the same method. Most of those were relaxed by a learned potential and then loosely by DFT, which in a few left the potential's cell as it was.", "The energies of the metals with a U, and of O₂, F₂ and Cl₂, each have a shift that is fitted to measured formation enthalpies.", "Through its 9 O, Gd shares faces with 1 Mg and 1 Co, edges with 6 Gd, 3 Mg and 3 Co, and corners with 6 Gd. Through its 6 O, Mg shares faces with 2 Gd, edges with 6 Gd, and corners with 6 Co. Through its 6 O, Co shares faces with 2 Gd, edges with 6 Gd, and corners with 6 Mg.", "Our list of phases has no other structure of this formula, so none was compared.", "Its gap is called direct or indirect in the zone of the magnetic cell, which is twice as large as the crystal's primitive cell and folds its bands.", "In our tests on oxides, the gap in r²SCAN with a U missed measured ones by 0.5 eV on average, and was about as often too wide as too narrow.", "r²SCAN+U can choose the wrong magnetic order, or give one to a crystal that really has none."], "caution": "Some of these results are doubtful; see the notes after them.", "structure": {"cell": {"a": 5.427, "c": 12.736}, "sites": [["Gd", "6c", 0, 0, 0.2543], ["Mg", "3a", 0, 0, 0], ["Co", "3b", 0, 0, 0.5], ["O", "18f", 0.0183, 0.4289, 0.2492]], "relaxed_in": "r²SCAN+U (U = 2.3 eV on Co)", "before_relaxation": {"source": "a calculated one from the Alexandria database", "space_group": "R-3", "cell": {"a": 5.488, "c": 12.84}, "sites": [["Gd", "6c", 0, 0, 0.2558], ["Mg", "3a", 0, 0, 0], ["Co", "3b", 0, 0, 0.5], ["O", "18f", 0.0199, 0.4266, 0.2498]]}}, "values": {"formation_energy_eV_per_atom": -2.818, "energy_above_hull_meV_per_atom": 29, "band_gap_eV": 1.8, "gap_is_direct": true, "least_direct_gap_eV": 1.8, "density_g_per_cm3": 7.57, "volume_Å3_per_atom": 10.83, "magnetic_order": "antiferromagnetic", "kind_of_order_is_decided_in_this_method": true, "net_moment_μB_per_formula_unit": 0.0, "dimensions_of_bonding": 3, "is_polar": false, "nearest_neighbours_Å": {"Co–O": 1.87, "Mg–O": 2.02, "Gd–O": 2.28}, "neighbours": {"Gd": "9 O (3 at 2.28, 3 at 2.59 and 3 at 2.76 Å) [3 more O at 3.15 Å]", "Mg": "6 O at 2.02 Å [MgO₆ octahedron, angles 86 to 94°]", "Co": "6 O at 1.87 Å [CoO₆ octahedron]", "O": "1 Co at 1.87 Å, 1 Mg at 2.02 Å and 3 Gd (1 at 2.28, 1 at 2.59 and 1 at 2.76 Å)"}, "shortest_distances_of_other_pairs_Å": {"Gd–Co": 3.13, "Gd–Mg": 3.24, "Gd–Gd": 3.72, "Mg–Co": 3.78}, "lowest_mixture_of_other_formulas": [{"formula": "MgCo2O4", "space_group": "Fd-3m", "share_of_atoms": 0.35, "formation_energy_eV_per_atom": -1.78, "structure_is_from": "the Materials Project"}, {"formula": "GdO2", "space_group": "C2/m", "share_of_atoms": 0.3, "formation_energy_eV_per_atom": -3.223, "structure_is_by_analogy": true}, {"formula": "Gd2O3", "space_group": "Ia-3", "share_of_atoms": 0.25, "formation_energy_eV_per_atom": -3.81, "structure_is_from": "the Materials Project"}, {"formula": "MgO", "space_group": "Fm-3m", "share_of_atoms": 0.1, "formation_energy_eV_per_atom": -3.047, "structure_is_from": "the Materials Project"}], "energy_above_that_mixture_meV_per_atom": 29}, "notes_on_the_results": {"notes": ["The formation energy is relative to ferromagnetic hcp Gd, hcp Mg, Co's fitted energy and O₂'s fitted energy.", "Occupations of the d shells' natural orbitals, out of 1 for each spin, with U = 2.3 eV on Co: Co, majority 1.00 × 3, 0.53 × 2 and minority 1.00 × 2, 0.41 × 2, 0.19.", "The electrons with a U may settle in several states, and this is the lowest that a search found in this cell."]}, "run_times": {"relaxation_and_ground_state": ["The learned potential PET-OMat, first guess at the structure, which DFT may not use (10 atoms): 9 s on 4 vCPUs (Intel Xeon).", "r²SCAN+U single point, 23 runs (spin-polarised): from 9 s (10 atoms, 98 k-points, light settings) to 63 s (10 atoms, 6×6×6 k-mesh, light settings) on 4 vCPUs (Intel Xeon), summing to 10 min.", "r²SCAN+U single point, 10 runs (spin-polarised): from 7 s to 37 s (both of those: 20 atoms, 64 k-points, light settings) on 16 vCPUs, summing to 3.1 min.", "r²SCAN+U search for the lowest filling of the orbitals, 3 runs (spin-polarised, light settings): from 16 s (20 atoms, 16 k-points) to 90 s (10 atoms, 3×3×3 k-mesh) on 4 vCPUs (Intel Xeon), summing to 3.2 min.", "r²SCAN+U relaxation, 5 runs (spin-polarised): from 14 s (20 atoms, 242 k-points, 4 steps) to 1.7 min (10 atoms, 7×7×7 k-mesh, 13 steps) on 16 vCPUs (Intel Xeon), summing to 3.8 min.", "r²SCAN+U single point with band energies, 2 runs (20 atoms, 242 k-points, spin-polarised): 16 s (bands at 3 k-points) and 21 s (bands at 46 k-points) on 16 vCPUs (Intel Xeon).", "Together these used 2.9 vCPU-hours."]}}